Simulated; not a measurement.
{"subject": "A step of wet etching: the Si–H bond of SiH₂(GeH₃)–H, attacked in water by H₂O₂, as an oxidant, with 3 further water molecules", "context": "The cluster is a free molecule that stands for one site of SiGe, with no lattice to hold it. The etchant is met in peroxide baths. Clusters and etchants are crossed systematically, so this needn't be a workable etch, and one step's rate isn't a film's etch rate.", "cluster_smiles": "[GeH3][SiH2:1][H:2]", "etchant_smiles": "[OH:3][OH:4]", "numbered_atoms": "1 is the centre, 2 leaves it, and 3 or an atom like it attacks, and parts from 4. Protons on N, O, S and halogens are free to move, so the names are of the starting forms.", "total_charge": 0, "method": {"search": "A learned potential (OrbMol-v2), with a correction for the solvent that we fitted to DFT, searched at random for the complexes, intermediates and saddles, with protons passing directly or by way of the other molecules. It kept only paths on which the named etchant breaks the named bond, though a water may bind the centre too, and which leave the cluster's other bonds whole. So an attack by another of the molecules, on another bond or on a capping group may be faster. Most of that search ran on a quicker network that we taught to copy the potential, which then refined the lowest. All structures are closed shells, so no path by way of radicals, or of the solid's own electrons and holes, was searched.", "structures_and_vibrations": "B3LYP-D4 in PySCF, in a C-PCM continuum of water with SMD's radii (but at least 2 Å for metals), then converged the lowest candidates, followed each saddle downhill to both its ends by relaxations in short steps, and gave the vibrations, by differences of its forces. Its basis is def2-SVP on H to F, and def2-TZVP on heavier atoms without the main groups' f functions, with diffuse functions on N, chalcogens and halogens. Every structure, vibration and energy here is from DFT or beyond. ", "energies": "Final energies are single points by PySCF, in the def2-TZVPD basis with density fitting, in SMD's continuum of water at 25 °C, with SMD18's radii for Br and I and at least 2 Å for each metal. Elements past Kr have def2's scalar-relativistic core potentials, and there is no other relativity, no spin–orbit coupling and no counterpoise correction. The second continuum is C-PCM, with 1.2 times the van der Waals radii (1.32 Å for H, and at least 2.4 Å for metals) and no surface tensions. The values in a vacuum are on the same structures. There most ions with two or more negative charges don't bind their last electrons, which only the basis holds in. CCSD(T) is a composite estimate of its basis limit in a vacuum, with ωB97M-V's solvation energy added: Hartree–Fock in quadruple zeta, MP2's correlation extrapolated from triple and quadruple zeta (both by PySCF), and Psi4's DLPNO-CCSD(T) less its local MP2 in triple zeta, with its normal cut-offs, but for a tight one on pairs and looser ones on triples. The bases are jun-cc-pV(n+d)Z for H, B to F and Al to Cl, cc-pwCVnZ for the d block, and aug-cc-pwCVnZ less its highest diffuse shell for the heavier p block, with core potentials from Cu on. The d block's outer cores and the heavier p block's d shells are correlated, and other cores are frozen. On 14 small reactions of ours, the local approximation was 0.014 eV (0.6% of their mean size) from canonical CCSD(T) on average, and at most 0.04 eV (3%), and bound every complex a little too weakly.", "charges_and_bond_orders": "Charges, Wiberg's bond orders (both in intrinsic atomic orbitals) and frontier levels are ωB97M-V's in SMD. Atoms are numbered by their lines in that point's own structure, and angles are in degrees.", "free_energies": "A free energy adds to each method's energy the zero-point and thermal terms of a rigid rotor and harmonic oscillator, with Grimme's free-rotor entropy for soft modes, at 1 mol/L. Each state is the lowest arrangement that was found for it, with no symmetry number or entropy of conformers, so values are for one bond. Changes of conformer and of hydrogen bonds, the moves of protons away from an intermediate's centre or within the reactants' and products' complexes, and a metal's uptake of water are all taken to be fast.", "barriers_and_rates": "The barrier is the largest rise in free energy along the path, from the separate reactants, their complex, or any intermediate that is reached before that rise's top. B3LYP-D4, with estimated thermal terms, judges which minima off the path are so reached. But where such a minimum seemed deep enough to raise the barrier, and its way in lay within about 30 kJ/mol of that top, ωB97M-V at 25 °C settles it for all methods. Every method's barrier is along the path that is lowest by ωB97M-V, which needn't be its own lowest. Rates are Eyring's, with no tunnelling or recrossing. The continuum is that of pure water at 25 °C at every temperature, which is a rough stand-in for a hot or concentrated bath, and its own entropy is counted in the energy. Bringing molecules together costs a gas's entropy here, so a barrier from the separate reactants probably grows too fast with temperature, by roughly 15 kJ/mol in 100 K, and these rates give no reliable activation energy."}, "known_errors": "These calculations missed their check against measurements, in every method. On 31 measured rates of molecules in water, ωB97M-V's barriers are 13 kJ/mol (17%) off on average, which is over a hundredfold in rate. It orders 49 of 53 clearly different pairs of molecules' rates rightly, but its differences are about as far off as the measured ones are large. Against 19 etch rates of Si, Ge and their compounds, each taken as one site's barrier, it's 27 kJ/mol (30%) off, and orders only 16 of 21 clear pairs rightly, so it doesn't predict selectivities. Its 22 activation energies are 30 kJ/mol (51%) too low on average. No molecule tested an oxidation, fluoride's attack on Si, or any bond of Si or Ge but Si–O, and nothing tested HfO₂, ZrO₂, a low-k film or any III–V compound but AlN. For Si–Si and Si–H bonds, ωB97M-V's barriers are 4 kJ/mol (5%) off on average against five etch rates of silicon, in baths with no oxidant. In our oxidations by peroxides, ωB97M-V is on average 14 kJ/mol (about 12% of the barrier) above CCSD(T) at 100 highest saddles whose O–O is over 1.7 Å, by up to 49, but on average level with it at 292 shorter ones. So a barrier with a long O–O is probably too high, and its choice between two mechanisms with unlike O–O lengths is unreliable. The products' complex is the lowest oxidised form that was found, which may lie further steps beyond the last saddle. In our own tests, three new searches in place of the one, with an earlier and less thorough way of following them up, moved 102 barriers by 4 kJ/mol (6%) on average, 13 of them by over 10, and by at most 26. Converging and vibrating the structures again in a triple-zeta basis on every atom moved 21 smaller cases' barriers by 1.2 kJ/mol (1.4%) on average, and by at most 4. The forces leave out the grid's response. Adding it, on a finer grid, moved 34 structures' free energies by 0.3 kJ/mol on average (0.4% of a typical barrier), and by at most 3.", "separate_reactants": {"about": "The zero of every level is the cluster alone at 1 mol/L, and the etchant together with its waters at 1 mol/L, each in the continuum.", "cluster": {"centre": "Si1", "centre's_charge": 0.43, "centre's_neighbours": [{"atoms": "Si1–H3", "group": "H, which leaves", "length_ang": 1.486, "bond_order": 0.96, "charge": -0.13}, {"atoms": "Si1–Ge2", "group": "GeH₃", "length_ang": 2.39, "bond_order": 1.01, "charge": 0.23, "angle_from_the_leaving_atom": 110}, {"atoms": "Si1–H4", "group": "H", "length_ang": 1.486, "bond_order": 0.96, "charge": -0.13, "angle_from_the_leaving_atom": 109}, {"atoms": "Si1–H5", "group": "H", "length_ang": 1.486, "bond_order": 0.96, "charge": -0.13, "angle_from_the_leaving_atom": 109}], "highest_filled_eV": -10.049, "lowest_empty_eV": 1.314}, "etchant_with_its_waters": {"molecules": "H₂O₂ + 3 H₂O", "highest_filled_eV": -10.452}}, "mechanism": "oxidation in several steps", "lowest_path_found": [{"point": "the reactants' complex", "molecules": "GeSiH₆ + H₂O₂ + 3 H₂O", "free_energy_at_25_C_kJ_per_mol": {"ωB97M-V": 28.9, "PBE0-D3(BJ)": 27.8, "r²SCAN-D4": 28.6, "LC-ωPBE-D3(BJ)": 29.0, "CCSD(T)": 30.7, "ωB97M-V in C-PCM": 36.6}, "energy_without_thermal_terms_by_ωB97M-V_kJ_per_mol": -17.4, "centre": "Si2", "centre's_charge": 0.43, "centre's_neighbours": [{"atoms": "Si2–H3", "group": "H, which leaves", "length_ang": 1.487, "bond_order": 0.96, "charge": -0.13}, {"atoms": "Si2–Ge1", "group": "GeH₃", "length_ang": 2.389, "bond_order": 1.01, "charge": 0.22, "angle_from_the_leaving_atom": 110}, {"atoms": "Si2–H12", "group": "H", "length_ang": 1.484, "bond_order": 0.96, "charge": -0.13, "angle_from_the_leaving_atom": 108}, {"atoms": "Si2–H13", "group": "H", "length_ang": 1.486, "bond_order": 0.96, "charge": -0.13, "angle_from_the_leaving_atom": 108}]}, {"point": "saddle 1", "what": "Between the two ends of its descents, Si2–O5 forms, H19 moves from O8 to O7 and H20 moves from O5 to O8.", "unstable_mode_per_cm": "309i", "that_mode_mostly_changes": ["O8–H19", "O7–H19"], "free_energy_at_25_C_kJ_per_mol": {"ωB97M-V": 102.5, "PBE0-D3(BJ)": 93.7, "r²SCAN-D4": 81.9, "LC-ωPBE-D3(BJ)": 102.7, "CCSD(T)": 116.6, "ωB97M-V in C-PCM": 109.6}, "energy_without_thermal_terms_by_ωB97M-V_kJ_per_mol": 57.5, "note": "By ωB97M-V, with the thermal terms, it lies under a neighbouring minimum, and so is no barrier from that side.", "centre": "Si2", "centre's_charge": 0.53, "centre's_neighbours": [{"atoms": "Si2–H3", "group": "H, which leaves", "length_ang": 1.542, "bond_order": 0.82, "charge": -0.26}, {"atoms": "Si2–Ge1", "group": "GeH₃", "length_ang": 2.407, "bond_order": 0.94, "charge": 0.16, "angle_from_the_leaving_atom": 93}, {"atoms": "Si2–O5", "group": "O(O)", "length_ang": 2.068, "bond_order": 0.26, "charge": -0.5, "hydrogen_bonds_accepted": 2, "angle_from_the_leaving_atom": 177}, {"atoms": "Si2–H12", "group": "H", "length_ang": 1.49, "bond_order": 0.93, "charge": -0.17, "angle_from_the_leaving_atom": 97}, {"atoms": "Si2–H13", "group": "H", "length_ang": 1.494, "bond_order": 0.92, "charge": -0.18, "angle_from_the_leaving_atom": 97}], "other_changing_bonds": [{"atoms": "O5–H20", "length_ang": 1.554, "bond_order": 0.18}, {"atoms": "O7–H19", "length_ang": 1.137, "bond_order": 0.49}, {"atoms": "O8–H19", "length_ang": 1.298, "bond_order": 0.34}, {"atoms": "O8–H20", "length_ang": 1.026, "bond_order": 0.66}]}, {"point": "intermediate 1", "what": "an adduct", "molecules": "GeSiH₇O₂⁻ + H₃O⁺ + 2 H₂O", "free_energy_at_25_C_kJ_per_mol": {"ωB97M-V": 104.6, "PBE0-D3(BJ)": 96.8, "r²SCAN-D4": 85.0, "LC-ωPBE-D3(BJ)": 106.0, "CCSD(T)": 118.3, "ωB97M-V in C-PCM": 111.9}, "energy_without_thermal_terms_by_ωB97M-V_kJ_per_mol": 56.5, "centre": "Si2", "centre's_charge": 0.54, "centre's_neighbours": [{"atoms": "Si2–H3", "group": "H, which leaves", "length_ang": 1.546, "bond_order": 0.81, "charge": -0.26}, {"atoms": "Si2–Ge1", "group": "GeH₃", "length_ang": 2.409, "bond_order": 0.93, "charge": 0.16, "angle_from_the_leaving_atom": 92}, {"atoms": "Si2–O5", "group": "O(O)", "length_ang": 2.032, "bond_order": 0.28, "charge": -0.51, "hydrogen_bonds_accepted": 2, "angle_from_the_leaving_atom": 176}, {"atoms": "Si2–H12", "group": "H", "length_ang": 1.495, "bond_order": 0.92, "charge": -0.18, "angle_from_the_leaving_atom": 96}, {"atoms": "Si2–H13", "group": "H", "length_ang": 1.491, "bond_order": 0.92, "charge": -0.17, "angle_from_the_leaving_atom": 96}]}, {"point": "saddle 2", "what": "Between the two ends of its descents, H3–O5 forms, Si2–H3 breaks and O4–O5 breaks.", "unstable_mode_per_cm": "566i", "that_mode_mostly_changes": ["H3–O5", "O4–O5"], "free_energy_at_25_C_kJ_per_mol": {"ωB97M-V": 140.3, "PBE0-D3(BJ)": 124.9, "r²SCAN-D4": 94.3, "LC-ωPBE-D3(BJ)": 160.8, "CCSD(T)": 140.9, "ωB97M-V in C-PCM": 139.3}, "energy_without_thermal_terms_by_ωB97M-V_kJ_per_mol": 102.5, "centre": "Si2", "centre's_charge": 0.71, "centre's_neighbours": [{"atoms": "Si2–H3", "group": "H, which leaves", "length_ang": 1.547, "bond_order": 0.7, "charge": -0.14}, {"atoms": "Si2–Ge1", "group": "GeH₃", "length_ang": 2.474, "bond_order": 0.83, "charge": 0.09, "angle_from_the_leaving_atom": 91}, {"atoms": "Si2–O5", "group": "O(O)", "length_ang": 1.829, "bond_order": 0.43, "charge": -0.53, "hydrogen_bonds_accepted": 1, "angle_from_the_leaving_atom": 64}, {"atoms": "Si2–H12", "group": "H", "length_ang": 1.49, "bond_order": 0.9, "charge": -0.19, "angle_from_the_leaving_atom": 122}, {"atoms": "Si2–H13", "group": "H", "length_ang": 1.49, "bond_order": 0.91, "charge": -0.18, "angle_from_the_leaving_atom": 123}], "other_changing_bonds": [{"atoms": "H3–O5", "length_ang": 1.813, "bond_order": 0.16}, {"atoms": "O4–O5", "length_ang": 1.651, "bond_order": 0.74}], "other_imaginary_modes_counted_as_real_per_cm": ["26i"]}, {"point": "the products' complex", "molecules": "GeSiH₆O + 4 H₂O", "free_energy_at_25_C_kJ_per_mol": {"ωB97M-V": -392.0, "PBE0-D3(BJ)": -392.2, "r²SCAN-D4": -392.8, "LC-ωPBE-D3(BJ)": -393.6, "CCSD(T)": -399.6, "ωB97M-V in C-PCM": -390.1}, "energy_without_thermal_terms_by_ωB97M-V_kJ_per_mol": -447.9, "centre": "Si2", "centre's_charge": 0.9, "centre's_neighbours": [{"atoms": "Si2–H3", "group": "H(O), which leaves", "length_ang": 2.311, "bond_order": 0, "charge": 0.38}, {"atoms": "Si2–Ge1", "group": "GeH₃", "length_ang": 2.395, "bond_order": 0.95, "charge": 0.17}, {"atoms": "Si2–O4", "group": "OH", "length_ang": 1.661, "bond_order": 0.75, "charge": -0.9, "hydrogen_bonds_accepted": 1}, {"atoms": "Si2–H12", "group": "H", "length_ang": 1.484, "bond_order": 0.93, "charge": -0.16}, {"atoms": "Si2–H13", "group": "H", "length_ang": 1.489, "bond_order": 0.91, "charge": -0.17}]}], "barrier": {"at_25_C_kJ_per_mol": {"ωB97M-V": 140.3, "PBE0-D3(BJ)": 124.9, "r²SCAN-D4": 94.3, "LC-ωPBE-D3(BJ)": 160.8, "CCSD(T)": 140.9, "ωB97M-V in C-PCM": 139.3}, "range_over_the_methods_kJ_per_mol": 66.5, "that_range_as_percent_of_ωB97M-V's_barrier": 47, "by_ωB97M-V_it_runs": "from the separate reactants to saddle 2", "its_parts_by_ωB97M-V_kJ_per_mol": {"energy_in_a_vacuum": 79.6, "the_continuum": 22.9, "zero_point_energy": -4.3, "thermal_enthalpy": 1.6, "minus_T_times_entropy": 40.6}, "the_same_rise_by_the_structures'_B3LYP-D4_kJ_per_mol": 131.8}, "rates": [{"celsius": 25, "barrier_by_ωB97M-V_kJ_per_mol": 140.3, "log10_of_the_rate_per_second_with_1_mol_per_L_of_etchant": {"ωB97M-V": -11.8, "PBE0-D3(BJ)": -9.1, "r²SCAN-D4": -3.7, "LC-ωPBE-D3(BJ)": -15.4, "CCSD(T)": -11.9, "ωB97M-V in C-PCM": -11.6}, "log10_of_the_dilute_rate_constant_from_the_separate_reactants_by_ωB97M-V_L_per_mol_s": -11.8}, {"celsius": 80, "barrier_by_ωB97M-V_kJ_per_mol": 148.8, "log10_of_the_rate_per_second_with_1_mol_per_L_of_etchant": {"ωB97M-V": -9.1, "PBE0-D3(BJ)": -6.8, "r²SCAN-D4": -2.3, "LC-ωPBE-D3(BJ)": -12.2, "CCSD(T)": -9.2, "ωB97M-V in C-PCM": -9.0}}], "net_reaction": {"about": "That bond's reaction with the neutral reagent, between separate molecules in the continuum with no explicit water, each at 1 mol/L but for water, which is pure. The path's own products may differ from these, as by taking up water. Against eight measured equilibria, ωB97M-V's net reactions are 28 kJ/mol (109%) too favourable for the four in which HF replaces a borate's OH, and 6 (47%) off on average for the rest.", "smiles": "OO + [SiH3][GeH3] >> O + O[SiH2][GeH3]", "free_energy_at_25_C_kJ_per_mol": {"ωB97M-V": -407.2, "PBE0-D3(BJ)": -400.9, "r²SCAN-D4": -403.2, "LC-ωPBE-D3(BJ)": -407.7, "CCSD(T)": -419.1, "ωB97M-V in C-PCM": -404.7}, "energy_without_thermal_terms_by_ωB97M-V_kJ_per_mol": -424.7}, "starts_in_the_search": 7721, "series": ["Si–H, with H or GeH₃ on the centre, in which what changes is the number of GeH₃ groups on the centre", "Si(GeH₃)–H, with H or OH on the centre, in which what changes is the number of OH groups on the centre", "Si(GeH₃)–H, with H or F on the centre, in which what changes is the number of F groups on the centre", "SiH₂(GeH₃)–H with each etchant"], "structures_ang": {"the separate cluster": ["Si -0.064 -1.006 -0.659", "Ge 0.063 0.990 0.649", "H -1.444 -1.201 -1.174", "H 0.865 -0.924 -1.816", "H 0.305 -2.189 0.162", "H -0.323 2.220 -0.197", "H 1.495 1.201 1.182", "H -0.896 0.911 1.854"], "the reactants' complex": ["Ge 0.425 -0.928 -2.030", "Si -1.869 -0.287 -2.217", "H -2.597 -1.265 -3.067", "O -0.918 2.029 0.462", "O -0.074 2.723 1.407", "O 1.232 -1.199 1.703", "O 2.222 1.337 1.132", "O -1.358 -0.221 1.879", "H 0.998 -1.277 -3.420", "H 1.279 0.205 -1.431", "H 0.573 -2.174 -1.131", "H -2.522 -0.249 -0.884", "H -1.982 1.055 -2.845", "H -1.156 1.198 0.960", "H 0.805 2.264 1.290", "H 1.605 -1.659 2.472", "H 1.325 -1.822 0.963", "H 1.935 0.413 1.318", "H 2.496 1.326 0.202", "H -0.471 -0.650 1.839", "H -1.948 -0.820 1.397"], "saddle 1": ["Ge 1.826 -1.249 0.596", "Si -0.128 -1.300 2.001", "H 0.516 -2.275 3.005", "O -2.307 0.293 0.838", "O -0.916 -0.037 0.566", "O -0.863 -0.450 -2.055", "O 0.148 1.874 -2.330", "O 0.107 2.270 0.066", "H 1.896 -0.195 -0.533", "H 3.087 -1.035 1.473", "H 2.024 -2.627 -0.086", "H -0.379 -0.190 2.963", "H -1.300 -2.159 1.656", "H -2.755 -0.565 0.723", "H -0.260 0.923 -2.343", "H -0.887 -0.405 -1.051", "H -0.233 -1.158 -2.266", "H -0.472 2.467 -2.789", "H 0.163 2.136 -1.224", "H -0.273 1.363 0.359", "H 1.006 2.320 0.430"], "intermediate 1": ["Ge 2.102 -0.657 0.549", "Si 0.273 -1.214 2.015", "H 1.210 -1.954 2.998", "O -2.278 -0.294 0.959", "O -0.860 -0.255 0.629", "O -0.811 -0.736 -1.955", "O -0.425 1.683 -2.421", "O -0.452 2.266 0.001", "H 3.243 -0.010 1.377", "H 2.711 -1.954 -0.044", "H 1.849 0.285 -0.651", "H -0.617 -2.383 1.739", "H -0.235 -0.211 2.994", "H -2.493 -1.240 0.869", "H 0.459 1.847 -2.795", "H -0.807 -0.654 -0.948", "H -0.048 -1.294 -2.175", "H -0.552 0.631 -2.324", "H -0.424 2.029 -1.413", "H -1.232 2.785 0.256", "H -0.614 1.330 0.342"], "saddle 2": ["Ge -2.087 -2.704 -2.137", "Si -0.913 -0.761 -1.152", "H -1.264 -1.237 0.278", "O 0.551 1.656 -0.184", "O -0.305 0.300 0.208", "O -0.340 3.317 1.593", "O 2.910 0.897 0.489", "O 1.509 -0.851 2.012", "H -1.516 -4.087 -1.700", "H -3.602 -2.793 -1.783", "H -2.051 -2.747 -3.697", "H 0.417 -1.017 -1.774", "H -1.680 0.303 -1.859", "H 0.202 2.305 0.521", "H 0.773 -0.552 1.429", "H -1.158 3.746 1.291", "H 1.514 1.402 0.083", "H 2.622 0.202 1.134", "H 3.395 1.556 1.010", "H -0.588 2.862 2.415", "H 1.611 -1.796 1.824"], "the products' complex": ["Ge 0.837 -1.791 1.170", "Si -1.282 -0.815 1.710", "H -1.030 1.277 0.762", "O -1.655 0.490 0.753", "O 0.018 2.530 0.656", "O -1.863 0.211 -1.977", "O 2.067 1.447 -0.758", "O 0.785 -0.214 -2.516", "H 1.111 -2.997 2.096", "H 1.995 -0.788 1.353", "H 0.873 -2.300 -0.287", "H -2.365 -1.804 1.483", "H -1.288 -0.425 3.146", "H -0.185 -0.104 -2.345", "H 0.361 2.796 1.523", "H -2.442 -0.538 -2.184", "H -1.872 0.280 -0.993", "H 1.621 0.837 -1.401", "H 0.802 2.167 0.163", "H 2.525 0.854 -0.141", "H 0.987 -1.113 -2.213"]}, "run_times": ["search by a learned potential (OrbMol-v2) plus a model of solvation, 2 runs (13 to 21 atoms): 121 to 1,052 s each on 16 vCPUs (AMD EPYC).", "convergence of saddles, with the descents to their ends, by B3LYP-D4 in C-PCM water, in PySCF, 2 runs (21 atoms): 413 to 578 s each on 8 vCPUs (Intel Xeon).", "relaxation of the lowest candidates by B3LYP-D4 in C-PCM water, in PySCF, 3 runs (21 atoms): 260 to 277 s each on 8 vCPUs (AMD EPYC, Intel Xeon).", "vibrations by B3LYP-D4 in C-PCM water, in PySCF, 5 runs (21 atoms): 295 to 590 s each on 16 vCPUs (AMD EPYC, Intel Xeon).", "search by a learned potential (OrbMol-v2) plus a model of solvation, 4 runs (3 to 9 atoms): 10 to 60 s each on 4 vCPUs (AMD EPYC).", "relaxation of the lowest candidates by B3LYP-D4 in C-PCM water, in PySCF, 5 runs (3 to 13 atoms): 14 to 130 s each on 4 vCPUs (AMD EPYC).", "vibrations by B3LYP-D4 in C-PCM water, in PySCF, 5 runs (3 to 13 atoms): 7 to 184 s each on 4 vCPUs (AMD EPYC, Intel Xeon).", "def2-TZVPD single points in PySCF, in four functionals in SMD water, and in ωB97M-V also in C-PCM and a vacuum, 10 runs (3 to 21 atoms): 18 to 576 s each on 4 vCPUs (AMD EPYC, Intel Xeon)."]}